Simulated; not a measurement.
{"formula": "BiIn2O5", "space_group": "C2/c", "property": "a calculation that gave no result", "of": {"calculation": "small strains"}, "method": {"name": "small strains, for the crystal as relaxed in r²SCAN", "program": "The DFT code for the ground state"}, "notes": ["The remaining notes are on the crystal's structure and ground state.", "Without a U, r²SCAN can turn an insulating oxide or halide with moments into a metal.", "r²SCAN can give a metal moments that are too large, or that the real one lacks, and can choose the wrong order."], "caution": "The crystal's structure or ground state is in some doubt; see the notes after the results.", "structure": {"cell": {"a": 10.976, "b": 5.713, "c": 7.708, "beta": 110.72}, "sites": [["Bi", "4a", 0, 0, 0], ["In", "8f", 0.1327, 0.4933, 0.2187], ["O", "4e", 0, 0.7911, 0.25], ["O", "8f", 0.0776, 0.3465, 0.4429], ["O", "8f", 0.189, 0.1577, 0.1582]], "relaxed_in": "r²SCAN", "starting_structure": "a calculated one from the Alexandria database"}, "ground_state": {"method": "r²SCAN", "program": "dft", "energy_above_hull_meV_per_atom": 107, "magnetic_order": "ferromagnetic", "kind_of_order_is_decided_in_this_method": false}, "notes_on_the_results": {"notes": ["A strained cell's electrons did not reach self-consistency.", "The remaining notes are on the crystal's structure and ground state.", "The magnetic order is undecided, since no order with opposed spins was tried.", "By the formula's charges, its Bi has a partly filled s shell, so in the real crystal those ions may split into two valences, and have no moments. In our tests the lowest forms of BaBiO₃, SrBiO₃ and BiO₂ had two Bi sites and no moments."]}, "run_times": {"this_calculation": ["r²SCAN relaxation in a fixed cell for the elastic constants, 6 runs (16 atoms, 800 k-points, spin-polarised): from 5.8 min (6 steps) to 25 min (13 steps) on 16 vCPUs (AMD EPYC), summing to 77 min.", "r²SCAN relaxation in a fixed cell for the elastic constants, with its SCF unconverged, 4 runs (16 atoms, 800 k-points, spin-polarised): 13 to 39 min each on 16 vCPUs (AMD EPYC), summing to 91 min.", "Together these used 45 vCPU-hours."]}}